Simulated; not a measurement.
{"property": "core-level binding energies and their shifts (XPS)", "surface": "bare β-Si₃N₄(10-10)", "species": "InMe3 (trimethylindium), after a reaction on the surface. It is split into CH3In (bonded to the surface's N) and 2 × CH3 (bonded to the surface's Si). Within the adsorbate 2 In–C bonds opened. Within the slab 3 Si–N bonds opened and 2 Si–N bonds formed.", "structure_from": "r²SCAN+rVV10 in our DFT code relaxed it, after a search with a learned potential. That search was for the whole adsorbate and met this product on the way, so other products may lie lower, and the barrier to it wasn't calculated. In that functional it lies at -7.38 eV from the clean slab and the free adsorbate.", "series": ["Core levels of the products of the adsorption of the compounds MMe3 on bare β-Si₃N₄(10-10), changing the central atom M"], "slab": "The slab was cut from the bulk crystal, with six planes of Si. Its lowest layers are held at the bulk's places, and their cut bonds are capped with H. Its top was annealed with the learned potential PET-MAD-S 1.6, and r²SCAN+rVV10 then chose among several forms. Here its cell has 36 Si, 48 N, 21 H, In and 3 C in all, on 1.32 nm², which makes 0.76 of the added species per nm². This is the cleaved face, on which half of the threefold Si atoms have sunk towards a fourth N. It has states in the gap.", "definition": "A binding energy is the energy that takes one electron out of that atom's core shell, with the other electrons relaxed and the nuclei held, as in the main line of an X-ray photoelectron spectrum (XPS). It counts from the clean face's vacuum level, with the substrate's own lines held where they are on the clean face, as spectra are aligned in practice. A measured spectrum counts from the sample's Fermi level, and so lies several eV lower, so it's the distances between the lines here, the substrate's included, that compare with one. A shift is this line less the other, so that a positive one is a higher binding energy. Its initial-state part is the change in the depth of the shell's Kohn–Sham level without a hole, and its final-state part is the rest, which is negative where the hole is better screened. Satellites, multiplets and vibrations are left out.", "method": "Plane-wave PAW DFT in VASP 6.6.1, in r²SCAN, HSE06 and PBEsol, all on that one structure, with a cutoff of 450 eV, real-space projectors, Gaussian smearing of 0.05 eV, the Γ point, and the Coulomb kernel cut off across the vacuum. The PAW files are Si_GW, N_GW, H, In_d and C. Each energy is the difference of two self-consistent total energies, with and without the hole (ΔSCF). The hole is spherical and has no spin, and the rest of the core is frozen. The runs have no spin. The electron leaves the slab. Our own classical correction turns the thin slab, with a hole in every cell, into a thick solid with one hole. It treats the hole as a charge in a layered dielectric (after Komsa and Pasquarello, Phys. Rev. Lett. 110, 095505, 2013), whose permittivity is the slab's own answer to a field in r²SCAN. With a hole the bands' fillings are held, with few or no empty bands, so VASP's warnings of too few bands and of their order are expected. The energy is minimised until a step gains under 3 meV, or for at most 16 steps (twice, if those still gain over 30), in PBEsol from the ground state's orbitals, and then in each other functional from the last one's. That aims at the state which grows out of the ground state, though where the hole pulls an empty level down, electrons can drift into it. Charges are Bader's, from critic2, and count the hole's own. They're only a rough guide to a shift, since a hole makes its atom's basin swell, and the border between two atoms of one element moves easily. So a species' gain of Bader electrons overstates what the hole draws from the slab, most of all where its atom is bonded to the surface. A bond here is a distance within about 0.4 Å of the sum of two covalent radii.", "scale": "The calculation gives only differences, so each functional is made to match one measured line of each element, which no shift depends on: In 3d5/2 at 443.9 eV from the Fermi level in indium (as given by the X-Ray Data Booklet), with HSE06 made to match r²SCAN on InMe3 gas instead; C 1s at 290.84 eV in CH4 gas (as given by Wang and Chong, 2025); N 1s at 405.52 eV in NH3 gas (as given by Jana and Herbert, 2023); Si 2p3/2 at 107.1 eV in SiH4 gas (our estimate from the 107.3 eV that Ozaki et al., 2016 give for Si 2p, which we take for the doublet's centre). ", "known_errors": "Our lab check was on OH, water and small molecules on oxides, half of them on TiO₂. r²SCAN missed 14 measured shifts between two lines of one element in one sample by 0.30 eV on average, or 11% of their mean size (HSE06 by 0.31 eV and PBEsol by 0.29 eV), and by 1.1 at most, and had the right sign in 14 of the 14 of 0.2 eV or more. It missed 4 distances between lines of unlike elements by 0.34 eV on average, or 0.16% (HSE06 by 0.26 eV and PBEsol by 0.53 eV), and by 0.5 at most. That met our own marks. It had no case like this one, with such a species on this sort of substrate, so these values' errors may be larger. The scale of In is set in a metallic crystal, and carries over to other materials less well. On such scales r²SCAN's binding energies of gases were off from measurements by -0.1 to +0.1 eV for Sn, -1.2 to -0.3 eV for Ti, -1.1 to -0.3 eV for Cr, +0.3 to +0.4 eV for Fe and +0.2 to +0.9 eV for Co (at most 0.3%), and no other element was tested. A distance between such a line and another element's has that error too, and shifts between like compounds should be surer. On the molecules by which we chose the PAW files, r²SCAN's shifts differed on average from those of all-electron PySCF, whose whole core relaxes, by 0.04 eV for In (2%; 3 molecules; 0.08 eV in the final-state part alone), 0.05 eV for C (1%; 10 molecules; 0.03 eV in the final-state part alone), 0.04 eV for N (1%; 8 molecules; 0.02 eV in the final-state part alone) and 0.18 eV for Si (7%; 6 molecules; 0.11 eV in the final-state part alone). In tests on a few insulators and semiconductors, a line moved by 0.03 eV on average and 0.16 at most with the holes twice as far apart, at the same coverage (21 holes, in PBEsol); by 0.03 eV on average and 0.10 at most with a thicker slab (9 holes, in PBEsol); by 0.01 eV on average and 0.08 at most with a finer k-mesh (15 holes, in PBEsol); by 0.03 eV on average and 0.13 at most with a cutoff of 600 eV and exact projectors (9 holes, in r²SCAN). Between our thin slabs of one compound, the distance of the substrate's own lines from each other varies by up to about 0.4 eV (0.7 in SrTiO₃). No shift of a surface species from a free molecule was checked against measurements, and such a one also has the error of the face's vacuum level. The lines are for this coverage, and include the field of the species in the other cells. In three PBEsol tests outside metals, a quarter of the coverage moved a line by 0.14 to 0.37 eV, or 14 to 27% of the species' change to the vacuum level. A line also depends on its structure: bonds 0.02 Å shorter moved one molecule's Hf 4f by 0.22 eV.", "not_calculated": "The lines of 2 further sorts of atom in or beside the species.", "substrate": {"about": "Its own lines are of a hole on one atom near the clean slab's middle, which is only 2 Å under its outermost atoms, moved by their initial-state shifts to the mean of that element's atoms there.", "binding_energy_eV": {"Si 2p3/2": {"r²SCAN": 107.39, "HSE06": 107.44, "PBEsol": 107.27}, "N 1s": {"r²SCAN": 403.51, "HSE06": 403.59, "PBEsol": 403.66}}, "standard_deviation_of_those_atoms'_levels_in_r²SCAN_eV": {"Si": 0.34, "N": 0.62}, "electronic_permittivity_in_the_slab's_middle_in_r²SCAN": 4.0, "change_of_the_vacuum_level_from_the_clean_face's_in_r²SCAN_eV": -1.29}, "lines": [{"line": "In 3d5/2", "atom": "In1", "which_is": "In in CH3In, bonded to C, and to 2 N of the surface", "atoms_like_it_with_itself": 1, "bond_lengths_ang": {"C": [2.12], "surface N": [2.09, 2.09]}, "height_over_the_clean_face's_outermost_heavy_atom_ang": 1.5, "binding_energy_eV": {"r²SCAN": 451.46, "HSE06": 451.52, "PBEsol": 451.36}, "shifts": [{"from": "free InMe3's In bonded to 3 C", "eV": {"r²SCAN": 0.96, "HSE06": 1.03, "PBEsol": 0.86}, "initial-state_part_in_r²SCAN_eV": 2.34, "final-state_part_in_r²SCAN_eV": -1.38}], "in_r²SCAN": {"bader_charge_without_and_with_the_hole_e": [1.46, 1.81], "species'_gain_of_bader_electrons_with_the_hole": 0.41, "correction_for_the_hole's_images_already_included_eV": 2.15}}, {"line": "C 1s", "atom": "C2", "which_is": "C in CH3, bonded to 3 H, and to Si of the surface", "atoms_like_it_with_itself": 2, "bond_lengths_ang": {"H": [1.09, 1.09, 1.09], "surface Si": [1.85]}, "height_over_the_clean_face's_outermost_heavy_atom_ang": 2.4, "binding_energy_eV": {"r²SCAN": 290.34, "HSE06": 290.39, "PBEsol": 290.37}, "shifts": [{"from": "free InMe3's C bonded to 3 H and In", "eV": {"r²SCAN": 0.99, "HSE06": 1.0, "PBEsol": 0.9}, "initial-state_part_in_r²SCAN_eV": 1.57, "final-state_part_in_r²SCAN_eV": -0.58}], "in_r²SCAN": {"bader_charge_without_and_with_the_hole_e": [-0.73, -1.44], "species'_gain_of_bader_electrons_with_the_hole": 0.22, "range_of_the_like_atoms'_initial-state_shifts_from_this_one_eV": [0.0, 0.18], "correction_for_the_hole's_images_already_included_eV": 2.29}}, {"line": "C 1s", "atom": "C3", "which_is": "C in CH3In, bonded to 3 H and In", "atoms_like_it_with_itself": 1, "bond_lengths_ang": {"H": [1.09, 1.09, 1.09], "In": [2.12]}, "height_over_the_clean_face's_outermost_heavy_atom_ang": 3.6, "binding_energy_eV": {"r²SCAN": 290.81, "HSE06": 290.9, "PBEsol": 290.87}, "shifts": [{"from": "free InMe3's C bonded to 3 H and In", "eV": {"r²SCAN": 1.46, "HSE06": 1.51, "PBEsol": 1.39}, "initial-state_part_in_r²SCAN_eV": 2.57, "final-state_part_in_r²SCAN_eV": -1.11}], "in_r²SCAN": {"bader_charge_without_and_with_the_hole_e": [-0.38, -1.22], "species'_gain_of_bader_electrons_with_the_hole": 0.34, "correction_for_the_hole's_images_already_included_eV": 2.42}}, {"line": "N 1s", "atom": "N4", "which_is": "surface N bonded to 2 Si, and to In of the species", "atoms_like_it_with_itself": 2, "bond_lengths_ang": {"Si": [1.69, 1.69], "species In": [2.09]}, "height_over_the_clean_face's_outermost_heavy_atom_ang": 0.0, "binding_energy_eV": {"r²SCAN": 402.42, "HSE06": 402.52, "PBEsol": 402.64}, "shifts": [{"from": "the substrate's own line", "eV": {"r²SCAN": -1.09, "HSE06": -1.06, "PBEsol": -1.02}, "initial-state_part_in_r²SCAN_eV": -0.87, "final-state_part_in_r²SCAN_eV": -0.22}], "in_r²SCAN": {"bader_charge_without_and_with_the_hole_e": [-2.09, -1.61], "correction_for_the_hole's_images_already_included_eV": 2.0}}, {"line": "Si 2p3/2", "atom": "Si5", "which_is": "surface Si bonded to 3 N, and to C of the species", "atoms_like_it_with_itself": 2, "bond_lengths_ang": {"N": [1.72, 1.72, 1.76], "species C": [1.85]}, "height_over_the_clean_face's_outermost_heavy_atom_ang": 0.5, "binding_energy_eV": {"r²SCAN": 107.44, "HSE06": 107.5, "PBEsol": 107.35}, "shifts": [{"from": "the substrate's own line", "eV": {"r²SCAN": 0.05, "HSE06": 0.06, "PBEsol": 0.08}, "initial-state_part_in_r²SCAN_eV": -0.1, "final-state_part_in_r²SCAN_eV": 0.15}], "in_r²SCAN": {"bader_charge_without_and_with_the_hole_e": [3.03, 2.77], "range_of_the_like_atoms'_initial-state_shifts_from_this_one_eV": [0.0, 0.24], "correction_for_the_hole's_images_already_included_eV": 2.06}}, {"line": "N 1s", "atom": "N6", "which_is": "surface N bonded to 4 Si", "atoms_like_it_with_itself": 2, "bond_lengths_ang": {"Si": [1.83, 1.83, 1.86, 2.15]}, "height_over_the_clean_face's_outermost_heavy_atom_ang": -1.9, "binding_energy_eV": {"r²SCAN": 403.88, "HSE06": 404.0, "PBEsol": 403.99}, "shifts": [{"from": "the substrate's own line", "eV": {"r²SCAN": 0.37, "HSE06": 0.42, "PBEsol": 0.33}, "initial-state_part_in_r²SCAN_eV": 0.81, "final-state_part_in_r²SCAN_eV": -0.44}], "in_r²SCAN": {"bader_charge_without_and_with_the_hole_e": [-2.29, -1.75], "correction_for_the_hole's_images_already_included_eV": 1.9}}, {"line": "N 1s", "atom": "N7", "which_is": "surface N bonded to 3 Si", "atoms_like_it_with_itself": 1, "bond_lengths_ang": {"Si": [1.72, 1.74, 1.75]}, "height_over_the_clean_face's_outermost_heavy_atom_ang": -2.0, "binding_energy_eV": {"r²SCAN": 402.77, "HSE06": 402.83, "PBEsol": 402.91}, "shifts": [{"from": "the substrate's own line", "eV": {"r²SCAN": -0.74, "HSE06": -0.76, "PBEsol": -0.75}, "initial-state_part_in_r²SCAN_eV": -0.69, "final-state_part_in_r²SCAN_eV": -0.05}], "in_r²SCAN": {"bader_charge_without_and_with_the_hole_e": [-2.33, -1.74], "correction_for_the_hole's_images_already_included_eV": 1.89}}, {"line": "N 1s", "atom": "N8", "which_is": "surface N bonded to 3 Si", "atoms_like_it_with_itself": 2, "bond_lengths_ang": {"Si": [1.74, 1.75, 1.78]}, "height_over_the_clean_face's_outermost_heavy_atom_ang": -2.0, "binding_energy_eV": {"r²SCAN": 403.39, "HSE06": 403.48, "PBEsol": 403.53}, "shifts": [{"from": "the substrate's own line", "eV": {"r²SCAN": -0.12, "HSE06": -0.11, "PBEsol": -0.13}, "initial-state_part_in_r²SCAN_eV": 0.04, "final-state_part_in_r²SCAN_eV": -0.16}], "in_r²SCAN": {"bader_charge_without_and_with_the_hole_e": [-2.31, -1.74], "correction_for_the_hole's_images_already_included_eV": 1.9}}], "agreement_of_the_functionals": {"shifts_whose_sign_they_agree_on": 7, "shifts_whose_sign_they_disagree_on": 0, "other_shifts_within_0.1_eV_of_zero_in_one_or_more": 1, "their_mean_span": "0.08 eV, or 10% of the shifts' mean size"}, "clean_face's_top_atoms'_binding_energies_in_r²SCAN_eV": ["N bonded to 2 Si, 0.0 Å deep: 400.91", "Si bonded to 3 N, 0.1 Å deep: 108.28", "N bonded to 3 Si, 0.4 Å deep: 403.96", "Si bonded to 4 N, 0.7 Å deep: 106.92", "Si bonded to 4 N, 0.6 Å deep: 108.38", "N bonded to 4 Si, 1.9 Å deep: 404.13"], "structure": {"about": "In Å, with z along the outward normal. The atoms with lines are numbered, and the rest of the species and the slab's nearest atoms follow.", "cell_ang": [[11.558, 0.0, 0.0], [-1.572, 11.451, 0.0], [0.0, 0.0, 21.0]], "atoms": ["In1 0.00 0.00 0.00", "C2 2.49 2.85 0.88", "C3 0.02 0.02 2.12", "N4 1.02 -1.03 -1.51", "Si5 2.53 2.90 -0.97", "N6 3.13 -5.23 -3.40", "N7 5.54 -6.91 -3.52", "N8 1.11 -3.13 -3.48", "C -2.60 -2.99 0.83", "H -2.30 -3.98 1.17", "H -3.63 -2.85 1.16", "H -1.98 -2.25 1.34", "H 2.83 1.88 1.27", "H 3.16 3.62 1.27", "H 1.49 3.06 1.27", "H 0.71 0.79 2.46", "H -0.98 0.24 2.48", "H 0.35 -0.95 2.48", "Si 0.14 -2.04 -2.53", "Si 2.04 0.12 -2.21", "Si 5.38 -7.08 -5.22", "N 4.11 2.59 -1.57", "N 2.01 4.42 -1.57", "Si 6.67 -7.71 -2.46", "Si 1.00 -3.26 -5.22", "Si 4.59 -5.90 -2.46", "N 1.45 1.67 -1.61", "Si 2.36 -3.86 -2.45", "Si 3.19 -5.17 -5.22", "Si -2.51 -2.87 -1.02", "N -1.16 0.86 -1.51", "Si 2.07 -6.50 -2.03", "N 1.36 -5.03 -1.53", "N 6.42 -5.88 -5.90", "N 1.89 -0.01 -3.93", "N -0.83 -3.12 -1.49", "Si -0.25 -4.68 -1.62", "N 2.04 -2.06 -5.90", "N 5.92 -8.66 -5.67", "N 1.54 -4.84 -5.67", "N 3.73 -6.75 -5.67", "N -0.65 -2.93 -5.67"]}, "run_times": ["the ground state of a slab in VASP, in PBEsol and then r²SCAN and then HSE06, with its answer to a field (109 atoms): 659 s on 16 vCPUs (AMD EPYC).", "a core hole of a slab in VASP, in PBEsol and then r²SCAN and then HSE06, 8 runs (109 atoms): 343 to 543 s each on 16 vCPUs (AMD EPYC, Intel Xeon)."]}